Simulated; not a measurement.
{"formula": "BaCa2Bi2", "space_group": "P-3m1", "property": "refractive index and optical absorption", "method": {"name": "r²SCAN with spin–orbit coupling, by independent particles, with the shift that would give HSE06's gap without the coupling, and without excitons, local fields or phonons", "program": "dft", "known_error": "In our tests it missed 15 measured gaps of compounds of Tl, Pb or Bi by 0.4 eV on average, mostly too low, and eight refractive indices were 4% too high."}, "notes": ["Each transition is smeared by 0.1 eV, which limits how well an onset is placed.", "The remaining notes are on the crystal's structure and ground state.", "Without spin–orbit coupling, the gap in r²SCAN+rVV10 of a compound of Pb, Bi or Po can be far wider than the real one, as it is in PbTe and Bi₂Te₃.", "With spin–orbit coupling a gap in r²SCAN+rVV10 is usually too narrow, so it needn't be nearer the real one than the gap without."], "values": {"refractive_index_at_long_wavelengths": 2.98, "electronic_permittivity": 8.86, "refractive_index_at_589_nm": 3.51, "refractive_index_at_589_nm_by_polarisation": {"across c": 3.25, "along c": 3.98}, "birefringence_at_long_wavelengths": 0.055, "birefringence_at_589_nm": 0.729, "abbe_number": null, "onset_of_direct_absorption_at_1_per_μm_eV": 1.4, "onset_above_band_gap_eV": 0.16, "onset_of_direct_absorption_at_10_per_μm_eV": 1.63, "direct_absorption_at_589_nm_per_μm": 22, "efficiency_of_an_ideal_solar_cell_0.5_μm_thick_by_direct_absorption_percent": 28.4}, "structure": {"cell": {"a": 5.243, "c": 8.428}, "sites": [["Ba", "1a", 0, 0, 0], ["Ca", "2d", "1/3", "2/3", 0.3631], ["Bi", "2d", "1/3", "2/3", 0.7525]], "relaxed_in": "r²SCAN+rVV10", "starting_structure": "a calculated one from the Open Quantum Materials Database"}, "ground_state": {"method": "r²SCAN+rVV10", "program": "dft", "energy_above_hull_meV_per_atom": 0, "magnetic_order": "none"}, "notes_on_the_results": {"notes": ["Every transition is moved down by 0.07 eV, which without the coupling would make the least direct gap 1.73 eV, as in HSE06. The coupling narrows r²SCAN's least direct gap by 0.35 eV, to 1.45 eV, which the shift makes 1.38 eV. It narrows r²SCAN's band gap by 0.38 eV, and the same change turns the 1.61 eV in HSE06 into 1.24 eV.", "The polarisations' onsets lie close together: their spread, from where one reaches 1 per μm to where all do, is 0.02 eV.", "Up to 8 eV, the mean ε₂, smoothed, has peaks of 11 at 2.6 eV and 10 at 3.4 eV.", "Light of 589 nm lies above the direct gap, so the index there is the real part of a complex one, which we haven't tested and which can change fast with the wavelength. The mean index doesn't rise from 656 nm to 486, where it is 3.58 and 3.27, so it has no Abbe number.", "Sunlight (AM1.5G) offers 38.1 mA/cm² above the band gap of 1.24 eV, of which a film 500 nm thick on a mirror, with no reflection at its front, absorbs 32.8 by direct transitions. With only the radiative loss of a perfect absorber with that gap, a film's efficiency would be 28.4%.", "Without the coupling, by the same functional and shift, absorption would reach 1 per μm at 1.73 eV, which is 0.12 eV above its band gap of 1.61 eV; at 589 nm the absorption would be 18 per μm and the index 3.90; a film's efficiency would be 26.0%."]}, "run_times": {"this_property": ["r²SCAN single point, 2 runs (5 atoms): 7 s (75 k-points) and 8 s (240 k-points) on 4 vCPUs (AMD EPYC).", "r²SCAN single point with band energies, 2 runs (5 atoms, 75 k-points): 7 s (bands at 9 k-points) and 11 s (bands at 38 k-points) on 4 vCPUs (AMD EPYC).", "HSE06 single point with band energies (5 atoms, 100 k-points, bands at 4 k-points): 17 s on 16 vCPUs (AMD EPYC).", "r²SCAN+SOC single point with band energies (5 atoms, 75 k-points, with a search for the band edges over many further k-points): 7 s on 16 vCPUs (AMD EPYC).", "r²SCAN+SOC single point with independent-particle optics (5 atoms, 144 k-points, 9,216-point k-mesh for the optics, 100 empty bands): 13 min on 32 vCPUs (AMD EPYC).", "r²SCAN single point with independent-particle optics (5 atoms, 144 k-points, 9,216-point k-mesh for the optics, 50 empty bands): 1.7 min on 16 vCPUs (AMD EPYC).", "r²SCAN single point with independent-particle optics (5 atoms, 108 k-points, 50 empty bands): 2.6 min on 4 vCPUs (AMD EPYC).", "Together these used 7.6 vCPU-hours."]}}